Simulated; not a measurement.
{"formula": "Y3PtSe2", "space_group": "Fddd", "property": "relaxed structure and formation energy", "method": {"name": "r²SCAN", "program": "dft", "known_error": "On compounds other than oxides and halides in our tests, it missed measured formation enthalpies by 0.06 eV per atom and volumes by 1.6% on average. Its competing phases and elements may have used any of our builds. Put on one zero, their energies agreed within 0.13 meV per atom in nine of ten, but about one magnetic run in fifty ended in another state."}, "notes": ["A learned potential took the relaxation's first steps, and DFT finished it. No distortion of lower symmetry was looked for, except any that an order of spins or orbitals brings, so the crystal may be unstable against one.", "The values with spin–orbit coupling rest on a further run, with no atom moved. All the others leave it out.", "The hull is built from a list of measured and predicted phases of these elements, in the same method. Most of those were relaxed by a learned potential and then loosely by DFT, which in a few left the potential's cell as it was.", "In our tests the cohesive energies of 22 transition metals missed by 0.4 eV per atom on average, and a compound carries its elements' errors in proportion.", "The states at the Fermi level are averaged over about 0.1 eV.", "A label such as Y1 counts that element's sites, in the structure's order.", "The formation energy is relative to hcp Y (ferromagnetic in r²SCAN, unlike the real metal; the moments lower that metal by about 40 meV per Y atom), fcc Pt and trigonal Se.", "Our list of phases has no other structure of this formula, so none was compared."], "structure": {"origin_choice": 2, "cell": {"a": 8.395, "b": 11.615, "c": 24.256}, "sites": [["Y", "16e", 0.3605, 0.125, 0.125], ["Y", "32h", 0.1177, 0.3655, 0.2117], ["Pt", "16g", 0.125, 0.125, 0.0416], ["Se", "16g", 0.125, 0.125, 0.3777], ["Se", "16g", 0.125, 0.125, 0.5445]], "relaxed_in": "r²SCAN", "before_relaxation": {"source": "a calculated one from the Alexandria database", "space_group": "Fddd", "origin_choice": 2, "cell": {"a": 8.403, "b": 11.657, "c": 24.348}, "sites": [["Y", "16e", 0.3622, 0.125, 0.125], ["Y", "32h", 0.1186, 0.3669, 0.2114], ["Pt", "16g", 0.125, 0.125, 0.0415], ["Se", "16g", 0.125, 0.125, 0.3774], ["Se", "16g", 0.125, 0.125, 0.5445]]}}, "values": {"formation_energy_eV_per_atom": -1.803, "energy_above_hull_meV_per_atom": 30, "cohesive_energy_eV_per_atom": 5.65, "band_gap_eV": 0.0, "states_at_fermi_level_per_eV_per_atom": 0.47, "unenhanced_sommerfeld_coefficient_mJ_per_K2_per_mol_of_atoms": 1.12, "density_g_per_cm3": 6.96, "volume_Å3_per_atom": 24.64, "magnetic_order": "none", "formation_energy_with_spin_orbit_eV_per_atom": -1.801, "band_gap_with_spin_orbit_eV": 0.0, "states_at_fermi_level_with_spin_orbit_per_eV_per_atom": 0.44, "dimensions_of_bonding": 3, "is_polar": false, "nearest_neighbours_Å": {"Y–Pt": 2.8, "Y–Se": 2.91}, "neighbours": {"Y1": "2 Pt at 2.83 Å and 4 Se (2 at 2.91 and 2 at 2.96 Å)", "Y2": "2 Pt at 2.80 and 2.81 Å and 4 Se at 2.95 to 3.02 Å", "Pt": "6 Y (2 at 2.80, 2 at 2.81 and 2 at 2.83 Å) [octahedron, angles 86 to 93°]", "Se1": "6 Y (2 at 2.91, 2 at 2.97 and 2 at 2.98 Å) [SeY₆ octahedron, angles 85 to 95°]", "Se2": "6 Y (2 at 2.95, 2 at 2.96 and 2 at 3.02 Å) [SeY₆ octahedron, angles 84 to 97°]"}, "shortest_distances_of_other_pairs_Å": {"Y–Y": 3.81}, "lowest_mixture_of_other_formulas": [{"formula": "Y6PtSe5", "space_group": "C2/m", "share_of_atoms": 0.8, "formation_energy_eV_per_atom": -1.953, "structure_is_from": "Alexandria"}, {"formula": "YPt", "space_group": "Pnma", "share_of_atoms": 0.2, "formation_energy_eV_per_atom": -1.351, "structure_is_from": "the Materials Project"}], "energy_above_that_mixture_meV_per_atom": 30}, "notes_on_the_results": {"notes": ["Through its 4 Se, each Y shares edges with 5 Y, and corners with 10 Y (Y–Se–Y 84 to 177°). That count leaves out Pt.", "No lower state came from starting with parallel or opposed spins."]}, "run_times": {"relaxation_and_ground_state": ["The learned potential PET-MAD, first guess at the structure, which DFT may not use (24 atoms): 10 s on 4 vCPUs (AMD EPYC).", "r²SCAN single point (24 atoms, 25 k-points, spin-polarised): 81 s on 4 vCPUs (Intel Xeon).", "r²SCAN single point, 15 runs: from 12 s (24 atoms, 144 k-points) to 51 s (24 atoms, 63 k-points, spin-polarised, light settings) on 16 vCPUs, summing to 7.3 min.", "r²SCAN relaxation (24 atoms, 96 k-points, 5 steps): 60 s on 16 vCPUs (Intel Xeon).", "r²SCAN single point with band energies (24 atoms, 96 k-points, bands at 77 k-points): 55 s on 16 vCPUs (Intel Xeon).", "r²SCAN single point with density of states (24 atoms, 32 k-points, 256-point k-mesh for the density of states): 23 s on 16 vCPUs (Intel Xeon).", "r²SCAN+SOC single point with density of states (24 atoms, 32 k-points, 256-point k-mesh for the density of states): 88 s on 16 vCPUs (Intel Xeon).", "Together these used 3.0 vCPU-hours."]}}